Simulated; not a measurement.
{"formula": "MnV(PO4)2", "space_group": "P2_1/m", "property": "magnetic ground state among collinear orders", "method": {"name": "r²SCAN+U (U = 1.7 eV on Mn and 1 eV on V)", "program": "dft", "known_error": "On oxides and halides with a U in our tests, it told rightly whether a magnet has a net moment or is an antiferromagnet in 158 of 184, missed measured ordered moments by 0.3 μB on average, and gave an order to 10 of 11 that really have none. Its competing phases and elements may have used any of our builds. Put on one zero, their energies agreed within 0.13 meV per atom in nine of ten, but about one magnetic run in fifty ended in another state."}, "notes": ["The moments are spins alone, and a site's is that within a sphere whose radius is about 0.4 of its atom's shortest bond.", "A label such as O3 counts that element's sites, in the structure's order.", "In our tests on oxides, the gap in r²SCAN with a U missed measured ones by 0.5 eV on average, and was about as often too wide as too narrow."], "caution": "Some of these results are doubtful; see the notes after them.", "structure": {"cell": {"a": 4.852, "b": 5.911, "c": 9.903, "beta": 88.96}, "sites": [["Mn", "2e", 0.0503, 0.25, 0.2303], ["V", "2e", 0.4666, 0.25, 0.7228], ["P", "2e", 0.584, 0.25, 0.4103], ["P", "2e", 0.877, 0.25, 0.8982], ["O", "2e", 0.1822, 0.25, 0.8521], ["O", "2e", 0.2775, 0.25, 0.4006], ["O", "2e", 0.6569, 0.25, 0.5655], ["O", "2e", 0.8523, 0.25, 0.0481], ["O", "4f", 0.2821, 0.552, 0.1721], ["O", "4f", 0.2736, 0.5424, 0.6564]], "relaxed_in": "r²SCAN+U (U = 1.7 eV on Mn and 1 eV on V)", "starting_structure": "a calculated one from the Materials Project"}, "values": {"magnetic_order": "ferromagnetic", "kind_of_order_is_decided_in_this_method": true, "net_moment_μB_per_formula_unit": 6.0, "magnetisation_T": 0.49, "site_moments_μB": {"Mn": 4.1, "V": 0.89, "O3": -0.05}, "list_of_orders": [{"order": "parallel spins", "energy_meV_per_magnetic_atom": 0}, {"order": "spins opposed in none of the Mn–V pairs at 3.81 Å, none of the Mn–Mn pairs at 4.85 Å and all of the Mn–V pairs at 5.38 Å", "energy_meV_per_magnetic_atom": 1.9}, {"order": "spins opposed in 1/4 of the Mn–V pairs at 3.81 Å, none of the Mn–Mn pairs at 4.85 Å and 1/4 of the Mn–V pairs at 5.38 Å", "energy_meV_per_magnetic_atom": 3.3}, {"order": "spins opposed in all of the Mn–V pairs at 3.81 Å, none of the Mn–Mn pairs at 4.85 Å and none of the Mn–V pairs at 5.38 Å", "energy_meV_per_magnetic_atom": 7.1}, {"order": "Mn opposed to V (spins opposed in all of the Mn–V pairs at 3.81 Å, none of the Mn–Mn pairs at 4.85 Å and all of the Mn–V pairs at 5.38 Å)", "energy_meV_per_magnetic_atom": 12.9}]}, "ground_state": {"method": "r²SCAN+U", "program": "dft", "energy_above_hull_meV_per_atom": 45}, "notes_on_the_results": {"notes": ["By their coarse meshes of k-points, the list's energies can be several meV off.", "Another structure of this formula, one from the Materials Project in space group P1, lies 28 meV per atom below the crystal.", "This is the lowest state found from 17 collinear starts. The list's distances and energies, per Mn or V atom, are from rougher runs with fewer k-points, on the structure relaxed from parallel spins. With the full k-points, and relaxed only where that promised a gain, the best other state lies 2.0 meV per Mn or V atom higher. The list leaves out further states, from +4.9 up.", "The electrons with a U may settle in several states, and this is the lowest that a search found in this cell."]}}